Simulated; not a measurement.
{"fragment": "Pt(CH2)", "formula": "PtCH2", "face": "PtSi(011)", "about": "Part of a network of reactions for the thermal atomic layer deposition of PtSi on itself. The slab was cut from the crystal at rev-vdW-DF2's lattice (a = 5.657, b = 3.626, c = 5.967 Å), and is 8.2 Å thick, with its lowest 50% of atoms held and Si outermost. In rev-vdW-DF2 it had the lowest surface energy of 37 endings of 9 low-index faces that aren't polar, each in its smallest cell, at chemical potentials midway between those of the film's equilibria with its two neighbouring solids. In rev-vdW-DF2's tests of this slab with Cl, CO and an adatom, a finer k-mesh than the energies' moved an energy of adsorption by up to 0.02 eV (1.4%), and more held layers by 0.11 eV (9.7%), where the percentages are of those energies' mean size.", "method": "Plane-wave PAW DFT. rev-vdW-DF2 made the structures and vibrations, from starts that learned potentials proposed, and r²SCAN+rVV10, optB88-vdW and RPBE are single points on those structures. optB88-vdW is close kin to rev-vdW-DF2, so their agreement shows little, and RPBE has no dispersion, so it binds large fragments too weakly. A star marks what is adsorbed. Each fragment is alone in its cell on a clean face, where a film that grows is crowded and rough. Energies are electronic, with no zero-point energy unless they say so. The slab is Pt48Si48, with its lowest 48 atoms held, in a cell of 1.58 nm² by 25 Å, with a dipole correction. Its k-mesh is 2×2 shifted for structures and 2×2 shifted for energies, which are extrapolated from a Gaussian smearing of 0.2 eV. Each energy had a search for lower electronic states. rev-vdW-DF2's also tested for a magnet, and the other methods have spin only where it found one. Free molecules and solids were relaxed in rev-vdW-DF2 too, in cells and meshes of their own, and each method has one cutoff for them and the slab. Atoms count as bonded within 1.22 times the sum of their covalent radii plus 0.1 Å, and hollows of different stacking aren't told apart. Wavenumbers are with the slab held still, so by the reduced mass the stretch of a bond to one of its atoms is too low, by up to about half where that atom is much the lighter.", "search": "The learned potential PET-MAD relaxed 40 starts, which were made by docking it at random sites. It then tried 16 changes to the lowest. Another learned potential relaxed 96 more starts. DFT relaxed 5 of the proposed structures.", "known_errors": ["Against 9 binding energies of H, O and small molecules on Ru, Rh and Ir, derived from measurements, the mean absolute error was 0.33 eV (29% of the mean size) in rev-vdW-DF2, 0.49 (43%) in r²SCAN+rVV10, 0.33 (29%) in optB88-vdW and 0.29 (25%) in RPBE. In rev-vdW-DF2, all of them were too strong. RPBE's error is mostly that of NH₃ and two alkanes, which it binds too weakly or not at all. In rev-vdW-DF2, 7 differences between them of over 0.2 eV (0.61 on average) were 25% off, and 100% had the right sign. So rev-vdW-DF2 missed our pass mark (0.2 eV and 25%, with differences under 50% off and 85% right in sign). Trends between faces are barely tested. No measured case had a halogen, a precursor or a large ligand, or was on Mo or a compound.", "In all 26 whole reactions that were checked against tabulated enthalpies (of metal halides, carbonyls and RuO₄), all four methods put the way from the gaseous precursor to the film too far uphill, by a mean 1.6 to 1.9 eV a molecule (47% to 57% of the mean size). Their spread doesn't show this error, and how it's shared among the steps is unknown.", "A random 75 early fragments were searched again, about three times as hard and from another seed. In rev-vdW-DF2 that found a state over 0.1 eV lower (3% of a mean formation energy) in 6 of them, by at most 0.8 eV. The larger ones among them had had about 50 to 65 starts on PET-MAD, where later ones have 112."], "formation_energy_eV": {"reaction": "Pt(solid) + CH4(g) → Pt(CH2)* + H2(g)", "rev-vdW-DF2": 1.16, "r²SCAN+rVV10": 1.16, "optB88-vdW": 1.17, "RPBE": 1.36, "range": "0.20 eV, 16% of their mean size (0.01 eV without RPBE)", "signs": "agree"}, "in_rev-vdW-DF2": {"bonded": "Pt to 3 Pt and 2 Si; C to 1 Si", "bonds_to_the_slab_Å": {"Pt1–Si(s)": [2.48, 2.7], "Pt1–Pt(s)": [2.77, 2.79, 2.97], "C2–Si(s)": [1.88]}, "own_bonds_Å": {"Pt1–C2": 2.15, "C2–H3": 1.1, "C2–H4": 1.1}, "bader_charge_e": -1.0, "bader_charges_e": {"Pt1": -0.24, "C2": -0.85, "H3": 0.04, "H4": 0.05}, "work_function_eV": {"clean": 5.07, "with_it": 4.94}, "d_band_centre_of_the_bonded_atoms_when_clean_eV": -3.44, "largest_move_of_a_slab_atom_Å": 0.17, "poses_and_their_eV_above_it_on_the_structures_mesh": [["Pt to 3 Pt and 2 Si; C to 1 Si", 0.0], ["Pt to 1 Pt and 1 Si; C to 1 Si", 0.07], ["Pt to 1 Pt and 1 Si; C to 1 Si", 0.14], ["Pt to 4 Pt and 2 Si; C to 1 Si", 0.15], ["Pt to 2 Pt and 2 Si; C to 1 Si", 0.33]], "structure_Å": "Pt1 0.00 0.00 0.73; C2 -1.61 1.17 1.55; H3 -2.17 0.44 2.15; H4 -1.18 1.98 2.16; Si(s) 0.49 -0.11 -1.92; Pt(s) -1.90 -0.33 -1.28; Pt(s) 0.25 -2.41 -0.98; Pt(s) -0.27 2.10 -1.06; Si(s) 2.13 -1.08 0.07; Si(s) -2.52 1.77 0.02"}, "run_times": ["a search for a fragment's poses with the learned potential PET-MAD (100 atoms): 153 s on 16 vCPUs (Intel Xeon).", "relaxations with a learned potential, and not DFT (100 atoms): 10 s on one shared H100.", "rev-vdW-DF2 relaxation of a slab, 6 runs (96 to 100 atoms): 43 to 617 s each on 16 vCPUs (AMD EPYC, Intel Xeon).", "rev-vdW-DF2 single point on a slab, with a search for lower electronic states, 4 runs (96 to 100 atoms): 25 to 1,025 s each on 16 vCPUs (AMD EPYC, Intel Xeon).", "r²SCAN+rVV10 single point on a slab, with a search for lower electronic states, 2 runs (96 to 100 atoms): 137 to 168 s each on 16 vCPUs (AMD EPYC).", "optB88-vdW single point on a slab, with a search for lower electronic states, 2 runs (96 to 100 atoms): 42 to 154 s each on 16 vCPUs (AMD EPYC, Intel Xeon).", "RPBE single point on a slab, with a search for lower electronic states, 2 runs (96 to 100 atoms): 25 to 33 s each on 16 vCPUs (AMD EPYC).", "rev-vdW-DF2 force constants of an adsorbate by finite differences in the DFT code (100 atoms): 1,800 s on 16 vCPUs (Intel Xeon)."]}